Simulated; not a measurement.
{"formula": "MgZrN2", "space_group": "R-3m", "property": "point defect", "of": {"defect": "interstitial H"}, "method": {"name": "HSE06 supercell at one k-point, with the atoms held where r²SCAN left them after a search in PBEsol, and corrected for its size", "program": "VASP 6.6.1, with our DFT code for the band gap and the permittivities, and pydefect 0.10.1 for the correction", "known_error": "Hydrogen's levels were 0.09 eV from measured ones on average in eight semiconductors."}, "notes": ["Charges from +1 to −1 were calculated, in a supercell of 60 atoms whose images lie 9.6 Å apart. There, at one mean-value k-point, away from Γ, VASP relaxed ten defect structures with PBEsol, and then, with r²SCAN, the best at each charge that the defect held. A relaxation stops, often at its first step in the second functional, once it is predicted to gain under 4 meV more in the first or 8 meV in the second, and that gain is counted. One that runs out of steps may have up to 50 meV left. The size correction (after Kumagai and Oba) uses a static permittivity of 24 to 62 by axis.", "Only its likeliest places were calculated, so a lower one may have been missed. Only the nearest neighbours are listed, so longer bonds may be left out.", "A shallow level's depth isn't the hybrid's own, since the model takes its mass and permittivity from the study in r²SCAN.", "The remaining notes are on the crystal's structure and ground state.", "The gap in r²SCAN is typically 20 to 30% too narrow, by our tests."], "caution": "Some of these results are doubtful; see the notes after them.", "structure": {"cell": {"a": 3.214, "c": 15.383}, "sites": [["Mg", "3a", 0, 0, 0], ["Zr", "3b", 0, 0, 0.5], ["N", "6c", 0, 0, 0.2461]], "relaxed_in": "r²SCAN", "starting_structure": "a calculated one from the Alexandria database"}, "values": {"host_band_gap_eV": 2.04, "stable_charges": [1, 0], "transition_levels": [{"charges": "+1/0", "above_valence_band_eV": 2.04, "below_conduction_band_eV": 0.0, "kind": "shallow donor"}]}, "ground_state": {"method": "r²SCAN", "program": "our DFT code", "energy_above_hull_meV_per_atom": 11, "magnetic_order": "none"}, "notes_on_the_results": {"notes": ["VASP then ran HSE06 on two of the defect's structures and on the perfect cell, with the atoms held. Those are the states that were stable in r²SCAN or might become so, and the hybrid hasn't tested any other charge. The valence-band top is the perfect cell's highest level, moved by r²SCAN's step from its k-point to the true top, and the gap of 2.0 eV is HSE06's by our DFT code.", "As the Fermi level rises through the gap, the defect's charge goes from +1 to 0. (+1/0) is shallow: no deeper state of its electron was found, and a hydrogen-like model with a calculated band mass of 0.38 free-electron masses binds it by under 0.01 eV. No negative state was found to be stable in the gap.", "Counting from the valence-band top, the study from r²SCAN's energies, in the same gap, has (+1/0) shallow, under 0.01 eV from the conduction-band bottom by a hydrogen-like model.", "At a charge of +1, it has 1 N at 1.03 Å.", "In HSE06 some of the charge is in a band at a charge of 0, so that state is left out.", "These further numbers aren't settled. A state at a charge of 0 isn't counted, since some of the charge is in a band. If it is counted, then by HSE06's own states, at +1 and 0, (+1/0) lies 0.76 eV inside the conduction band. The energy of so spread an electron depends on the cell. At its one k-point, the perfect crystal's lowest empty level lies 1.04 eV above the conduction-band bottom, and the electron gains up to 0.19 eV by exchange with itself.", "The remaining notes are on the crystal's structure and ground state.", "The crystal lies 11 meV per atom above another structure of this formula, one from the Materials Project in space group I4_1/amd."]}, "run_times": {"this_property": ["Our DFT code, r²SCAN single point (4 atoms, 196 k-points): 5 s on 4 vCPUs (AMD EPYC).", "Our DFT code, HSE06 single point with band energies (4 atoms, 432 k-points, bands at 2 k-points): 21 s on 16 vCPUs (AMD EPYC).", "Our DFT code, r²SCAN single point with band energies (4 atoms, 500 k-points, bands at 4 k-points): 5 s on 4 vCPUs (AMD EPYC).", "Our DFT code, r²SCAN DFPT Γ-point phonons, permittivity and Born charges with their ground state (4 atoms, 338 k-points, further k-points of its own for the field's response): 26 s on 4 vCPUs (AMD EPYC).", "pydefect, finite-size charge corrections, 12 runs: 2 s each on 4 vCPUs, summing to 24 s.", "Its runs, timed or not, include those on the perfect crystal, and the semilocal search for the defect's structures."]}}